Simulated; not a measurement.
{"formula": "Sr6Sb2ON", "space_group": "Fm-3m", "property": "plasma frequency and Fermi velocity", "method": {"name": "r²SCAN+rVV10", "program": "The DFT code and BoltzTraP2 26.3.1", "known_error": "In our tests on 28 metals, its plasma frequencies missed the measured ones by 13% in the median and were mostly too high, most of all in the magnets Fe and FeSn, at 1.7 and 2.6 times the measured."}, "notes": ["BoltzTraP2 interpolated the bands from 35 irreducible k-points. The sums over the Fermi surface are at 300 K, without spin–orbit coupling. The plasma frequency is Drude's, unscreened. All electrons are taken to have one mean free path λ, which isn't calculated. Correlations that make electrons heavier are left out."], "structure": {"cell": {"a": 10.231}, "sites": [["Sr", "24e", 0.2517, 0, 0], ["Sb", "8c", 0.25, 0.25, 0.25], ["O", "4a", 0, 0, 0], ["N", "4b", 0.5, 0.5, 0.5]], "relaxed_in": "r²SCAN+rVV10", "starting_structure": "a calculated one from the Alexandria database"}, "values": {"plasma_frequency_eV": 2.7, "rms_fermi_velocity_1e5_m_per_s": 5.91, "resistivity_times_mean_free_path_1e-16_ohm_m2": 40.6}, "ground_state": {"method": "r²SCAN+rVV10", "program": "dft", "energy_above_hull_meV_per_atom": 35, "magnetic_order": "none"}, "notes_on_the_results": {"notes": ["On their own k-mesh, these sums have 0.21 states per eV and atom at the Fermi level."]}, "run_times": {"this_property": ["r²SCAN+rVV10 single point with band energies, 2 runs (10 atoms, 6×6×6 k-mesh): 15 s (bands at 20 k-points) and 19 s (bands at 35 k-points) on 4 vCPUs (AMD EPYC).", "r²SCAN+rVV10 single point with band energies (10 atoms, 6×6×6 k-mesh, bands at 320 k-points): 15 s on 16 vCPUs (AMD EPYC).", "BoltzTraP2, band interpolation and Boltzmann transport, 2 runs (10 atoms, 6 bands): 5 s (20 irreducible k-points) and 5 s (35 irreducible k-points) on 4 vCPUs (AMD EPYC).", "Together these used 6.9 vCPU-minutes."]}}